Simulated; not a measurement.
{"formula": "BaCu2Te2", "space_group": "Pnma", "property": "relaxed structure and formation energy", "method": {"name": "r²SCAN+rVV10", "program": "dft", "known_error": "On compounds with a large volume per atom in our tests, it missed measured formation enthalpies by 0.06 eV per atom and volumes by 1.7% on average. Its competing phases and elements may have used any of our builds. Put on one zero, their energies agreed within 0.13 meV per atom in nine of ten, but about one magnetic run in fifty ended in another state."}, "notes": ["A learned potential took the relaxation's first steps, and DFT finished it. No distortion of lower symmetry was looked for, except any that an order of spins or orbitals brings, so the crystal may be unstable against one.", "The values with spin–orbit coupling rest on a further run, with no atom moved. All the others leave it out.", "The hull is built from a list of measured and predicted phases of these elements, in the same method. Most of those were relaxed by a learned potential and then loosely by DFT, which in a few left the potential's cell as it was.", "In our tests the cohesive energies of 22 transition metals missed by 0.4 eV per atom on average, and a compound carries its elements' errors in proportion.", "A label such as Cu1 counts that element's sites, in the structure's order.", "The formation energy is relative to bcc Ba, fcc Cu and trigonal Te.", "r²SCAN+rVV10 puts Cu's and Ag's filled d levels too high, so such a compound's gap is typically 0.6 to 1.1 eV too narrow, and can close.", "With spin–orbit coupling a gap in r²SCAN+rVV10 is usually too narrow, so it needn't be nearer the real one than the gap without."], "caution": "Some of these results are doubtful; see the notes after them.", "values": {"formation_energy_eV_per_atom": -0.868, "energy_above_hull_meV_per_atom": 16, "cohesive_energy_eV_per_atom": 3.97, "band_gap_eV": 0.74, "gap_is_direct": true, "least_direct_gap_eV": 0.74, "density_g_per_cm3": 6.81, "volume_Å3_per_atom": 25.33, "magnetic_order": "none", "formation_energy_with_spin_orbit_eV_per_atom": -0.86, "band_gap_with_spin_orbit_eV": 0.63, "least_direct_gap_with_spin_orbit_eV": 0.63, "dimensions_of_bonding": 3, "is_polar": false, "nearest_neighbours_Å": {"Cu–Te": 2.59, "Ba–Te": 3.39}, "neighbours": {"Ba": "7 Te at 3.39 to 3.59 Å and 5 Cu at 3.60 to 3.81 Å [1 more Te at 4.33 Å]", "Cu1": "4 Te (2 at 2.59, 1 at 2.61 and 1 at 2.76 Å) [CuTe₄, with angles of 96, 112, 116 and 117°]", "Cu2": "4 Te (1 at 2.63, 1 at 2.66 and 2 at 2.68 Å) and 2 Cu at 2.86 Å [CuTe₄ tetrahedron, angles 102 to 115°]", "Te1": "4 Cu (2 at 2.59, 1 at 2.66 and 1 at 2.76 Å) and 3 Ba (1 at 3.39 and 2 at 3.41 Å)", "Te2": "4 Cu (1 at 2.61, 1 at 2.63 and 2 at 2.68 Å) and 4 Ba (2 at 3.57 and 2 at 3.59 Å)"}, "lowest_mixture_of_other_formulas": [{"formula": "Cu7Te4", "space_group": "P-3m1", "share_of_atoms": 0.55, "formation_energy_eV_per_atom": -0.071, "structure_is_from": "OQMD"}, {"formula": "BaTe", "space_group": "Fm-3m", "share_of_atoms": 0.4, "formation_energy_eV_per_atom": -2.114, "structure_is_from": "the Materials Project"}, {"formula": "Cu", "share_of_atoms": 0.05}], "energy_above_that_mixture_meV_per_atom": 16}, "structure": {"cell": {"a": 10.025, "b": 4.42, "c": 11.434}, "sites": [["Ba", "4c", 0.242, 0.25, 0.1772], ["Cu", "4c", 0.0542, 0.25, 0.887], ["Cu", "4c", 0.0749, 0.25, 0.4558], ["Te", "4c", 0.3401, 0.25, 0.4613], ["Te", "4c", 0.4765, 0.25, 0.8307]], "relaxed_in": "r²SCAN+rVV10", "before_relaxation": {"source": "a calculated one from the Materials Project", "space_group": "Pnma", "cell": {"a": 10.14, "b": 4.47, "c": 11.559}, "sites": [["Ba", "4c", 0.2422, 0.25, 0.1781], ["Cu", "4c", 0.0564, 0.25, 0.8872], ["Cu", "4c", 0.0746, 0.25, 0.4558], ["Te", "4c", 0.3396, 0.25, 0.4623], ["Te", "4c", 0.4768, 0.25, 0.8303]]}}, "notes_on_the_results": {"notes": ["Through its 7 Te, Ba shares faces with 2 Ba and 1 Cu, edges with 2 Ba and 8 Cu, and corners with 8 Ba and 9 Cu. Through its 4 Te, Cu1 shares edges with 5 Ba and 2 Cu, and corners with 3 Ba and 8 Cu (Cu–Te–Cu 114 to 142°). Through its 4 Te, Cu2 shares a face with 1 Ba, edges with 3 Ba and 2 Cu, and corners with 6 Ba and 8 Cu (Cu–Te–Cu 111 to 142°).", "Learned potentials relaxed some other structures of this formula and put them higher, and DFT didn't calculate them, so one may still be lower. The nearest is in space group I4/mmm, and is estimated to lie about 45 meV per atom higher.", "The relaxed crystal is itself among the listed phases, one from the Materials Project, and the Materials Project or the COD lists a sample in its space group.", "No moments survive from a start with parallel spins.", "The band gap is direct, at Γ.", "Its band edges weren't searched for again with spin–orbit coupling, so its gap with that may be too wide."]}, "run_times": {"relaxation_and_ground_state": ["r²SCAN+rVV10 single point, 4 runs (20 atoms): from 32 s (24 k-points) to 2.1 min (20 k-points, spin-polarised) on 4 vCPUs, summing to 4.5 min.", "r²SCAN+rVV10 relaxation (20 atoms, 40 k-points, 5 steps): 53 s on 4 vCPUs (Intel Xeon).", "r²SCAN+rVV10 single point with band energies (20 atoms, 63 k-points, bands at 77 k-points): 4 s on one H100 GPU.", "r²SCAN+rVV10 single point with band energies (20 atoms, 63 k-points, bands at 4 k-points): 33 s on 4 vCPUs (Intel Xeon Platinum 8488C).", "r²SCAN+rVV10+SOC single point with band energies (20 atoms, 24 k-points, bands at 13 k-points): 4 s on one H100 GPU.", "Together these used 24 vCPU-minutes and 8 s of an H100."]}}